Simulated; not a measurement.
{"formula": "AlF3", "space_group": "R-3c", "property": "point defect", "of": {"defect": "Co on Al's site"}, "method": {"name": "DD-RSH-CAM supercell at one k-point, with the atoms held where r²SCAN left them after a search in PBEsol, and corrected for its size", "program": "VASP 6.6.1, with our DFT code for the band gap and the permittivities, and pydefect 0.10.1 for the correction", "known_error": "Only four levels of V to Ni in semiconductors were checked, which were 0.5 eV from measured ones on average and up to 1.2."}, "notes": ["Charges from +4 to −2 were calculated, in a supercell of 64 atoms whose images lie 9.8 Å apart. There, at one mean-value k-point, away from Γ, VASP relaxed 35 defect structures with PBEsol, and then, with r²SCAN, the best at each charge that the defect held. A relaxation stops, often at its first step in the second functional, once it is predicted to gain under 4 meV more in the first or 8 meV in the second, and that gain is counted. One that runs out of steps may have up to 50 meV left. The size correction (after Kumagai and Oba) uses a static permittivity of 4.7 to 4.9 by axis.", "An electron that might trap itself beside it wasn't sought. Only the nearest neighbours are listed, so longer bonds may be left out.", "In our tests on seven alkali halides, DD-RSH-CAM's gap was within 0.45 eV of the measured one in five, and 0.8 and 1.3 eV too wide in the two fluorides. So this gap may be too wide, and levels may lie nearer one edge or both than is given.", "The remaining notes are on the crystal's structure and ground state.", "The gap of a halide in r²SCAN is typically 25 to 35% too narrow, by our tests."], "caution": "Some of these results are doubtful; see the notes after them.", "values": {"host_band_gap_eV": 15.49, "stable_charges": null, "transition_levels": [{"charges": "+2/0", "above_valence_band_eV": null, "below_conduction_band_eV": null}, {"charges": "0/-1", "above_valence_band_eV": 8.17, "below_conduction_band_eV": 7.31}]}, "structure": {"cell": {"a": 4.883, "c": 12.482}, "sites": [["Al", "6b", 0, 0, 0], ["F", "18e", 0.4134, 0, 0.25]], "relaxed_in": "r²SCAN", "starting_structure": "a measured one from the Crystallography Open Database"}, "ground_state": {"method": "r²SCAN", "program": "our DFT code", "energy_above_hull_meV_per_atom": 0, "magnetic_order": "none"}, "notes_on_the_results": {"notes": ["VASP then ran DD-RSH-CAM on five of the defect's structures and on the perfect cell, with the atoms held. Those are the states that were stable in r²SCAN or might become so, and the hybrid hasn't tested any other charge. The valence-band top is the perfect cell's highest level, moved by r²SCAN's step from its k-point to the true top, and the gap of 15.5 eV is DD-RSH-CAM's by our DFT code. DD-RSH-CAM's share of exact exchange falls from 100% at short range to 52% at long range, which is the inverse of the crystal's electronic permittivity, and is half way between at 0.3 Å.", "The study in r²SCAN has these doubts. At a charge of +2, but for the move of the valence-band top to HSE06's, holes are bound hardly more deeply than in the perfect crystal, if at all, and may lie on the host. So that charge isn't counted. Whether a charge more positive than +1 is stable isn't known, since that turns on an energy that this method can't give. The hybrid ran only on its structures, so a level beside a charge of +2 isn't settled here either.", "As the Fermi level rises through the gap, the defect's charge seems to go from +2 to 0, then −1. (+2/0) isn't settled, and came out 1.08 eV above the valence-band top and 14.41 eV below the conduction-band bottom. It takes more than one electron at once (negative U), and there the charge +1 lies 0.21 eV higher. (0/−1) lies 8.17 eV above the valence-band top and 7.31 eV below the conduction-band bottom.", "Counting from the valence-band top, the study from r²SCAN's energies, in HSE06's gap of 10.5 eV, has (+2/+1) at 0.22 eV; (+1/0) at 1.84 eV; (0/−1) at 5.16 eV. That puts (+2/+1) 10.29 eV, (+1/0) 8.67 eV and (0/−1) 5.35 eV below HSE06's conduction-band bottom. Not all of that study's levels are settled.", "At a charge of 0, with four unpaired electrons and 91% of the atoms' spin on one Co, it has 6 F at 1.89 Å, where Al had 6 F at 1.80 Å. At a charge of −1, with three unpaired electrons and 96% of the atoms' spin on one Co, it has 6 F at 1.99 Å, where Al had 6 F at 1.80 Å. At a charge of +2, with two unpaired electrons and 65% of the atoms' spin on one Co, it has 6 F at 1.78 Å, where Al had 6 F at 1.80 Å.", "At a charge of +2, DD-RSH-CAM leaves a force of 7.7 eV/Å, net of any in the perfect cell, on an atom, so that state might gain up to some tenths of an eV by relaxing.", "At a charge of +4 and −2 at least one starting structure didn't settle, or rearranged the whole cell, and is left out. Where Co has a partly filled d or f shell, its levels are less sure, since its structures and spins are r²SCAN's, and a hybrid too can misplace such a shell."]}, "run_times": {"this_property": ["Our DFT code, r²SCAN DFPT permittivity and Born charges with their ground state (8 atoms, 5×5×5 k-mesh): 15 s on 4 vCPUs (AMD EPYC).", "Our DFT code, RPA@r²SCAN dielectric matrix at one q-point with its ground state (8 atoms, 9 k-points, 771 empty bands, 150 eV screening cutoff): 5 s on 4 vCPUs (AMD EPYC).", "Our DFT code, DD-RSH-CAM single point (8 atoms, 4×4×4 k-mesh): 4 s on 16 vCPUs (AMD EPYC).", "Our DFT code, DD-RSH-CAM's screened stand-in single point with band energies (8 atoms, 4×4×4 k-mesh, bands at 1 k-point): 16 s on 16 vCPUs (Intel Xeon).", "Our DFT code, r²SCAN single point (8 atoms, 5×5×5 k-mesh): 2 s on 4 vCPUs (AMD EPYC).", "Our DFT code, HSE06 single point with band energies (8 atoms, 4×4×4 k-mesh, bands at 1 k-point): 4 s on 16 vCPUs (AMD EPYC).", "Our DFT code, r²SCAN single point with band energies (8 atoms, 6×6×6 k-mesh, bands at 4 k-points): 2 s on 4 vCPUs (AMD EPYC).", "Our DFT code, r²SCAN DFPT Γ-point phonons, permittivity and Born charges with their ground state (8 atoms, 5×5×5 k-mesh): 19 s on 16 vCPUs (AMD EPYC).", "pydefect, finite-size charge corrections, 43 runs: 2 to 3 s each on 4 vCPUs, summing to 1.8 min.", "Its runs, timed or not, include those on the perfect crystal, and the semilocal search for the defect's structures."]}}